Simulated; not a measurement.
{"formula": "Cs2LiFe(CN)6", "space_group": "Fm-3m", "property": "relaxed structure and formation energy", "method": {"name": "r²SCAN", "program": "dft", "known_error": "On compounds other than oxides and halides in our tests, it missed measured formation enthalpies by 0.06 eV per atom and volumes by 1.6% on average. Its competing phases and elements may have used one too. Put on one zero, their energies agreed within 0.13 meV per atom in nine of ten, but about one magnetic run in fifty ended in another state."}, "notes": ["A learned potential took the relaxation's first steps, and DFT finished it. No distortion of lower symmetry was looked for, except any that an order of spins or orbitals brings, so the crystal may be unstable against one.", "The hull is built from a list of measured and predicted phases of these elements, in the same method. Most of those were relaxed by a learned potential and then loosely by DFT, which in a few left the potential's cell as it was.", "In our tests the cohesive energies of 22 transition metals missed by 0.4 eV per atom on average, and a compound carries its elements' errors in proportion.", "r²SCAN can choose the wrong magnetic order, or give one to a crystal that really has none."], "caution": "Some of these results are doubtful; see the notes after them.", "values": {"formation_energy_eV_per_atom": -0.203, "energy_above_hull_meV_per_atom": 117, "cohesive_energy_eV_per_atom": 5.33, "band_gap_eV": 0.71, "gap_is_direct": false, "least_direct_gap_eV": 0.93, "density_g_per_cm3": 2.76, "volume_Å3_per_atom": 18.24, "magnetic_order": "ferromagnetic", "kind_of_order_is_decided_in_this_method": false, "net_moment_μB_per_formula_unit": 1.0, "dimensions_of_bonding": 3, "is_polar": false, "nearest_neighbours_Å": {"C–N": 1.16, "Fe–C": 1.91, "Li–N": 2.19, "Cs–N": 3.75}, "neighbours": {"Cs": "12 N at 3.75 Å and 12 C at 3.79 Å", "Li": "6 N at 2.19 Å [LiN₆ octahedron]", "Fe": "6 C at 1.91 Å [FeC₆ octahedron]", "C": "1 N at 1.16 Å, 1 Fe at 1.91 Å (N–C–Fe 180°) and 4 Cs at 3.79 Å", "N": "1 C at 1.16 Å, 1 Li at 2.19 Å and 4 Cs at 3.75 Å"}, "lowest_mixture_of_other_formulas": [{"formula": "CsC2N3", "space_group": "P1", "share_of_atoms": 0.375, "formation_energy_eV_per_atom": -0.25, "structure_is_from": "our own calculations"}, {"formula": "C", "share_of_atoms": 0.188}, {"formula": "Cs2CN2", "space_group": "C2/m", "share_of_atoms": 0.156, "formation_energy_eV_per_atom": -0.566, "structure_is_from": "the Materials Project"}, {"formula": "Li2CN2", "space_group": "I4/mmm", "share_of_atoms": 0.156, "formation_energy_eV_per_atom": -0.765, "structure_is_from": "the Materials Project"}, {"formula": "FeN", "space_group": "F-43m", "share_of_atoms": 0.125, "formation_energy_eV_per_atom": -0.15, "structure_is_from": "the Materials Project"}], "energy_above_that_mixture_meV_per_atom": 117}, "measured": ["Measured at an unlisted temperature: a = 10.571 Å (Beall et al., Inorganic Chemistry 16, 207, 1977; COD 4343638). The relaxed volume is 1.2% smaller. In the measured cell, the relaxed fractional coordinates put every atom within 0.02 Å of its measured place.", "Measured: volume 18.46 Å³/atom (diffraction)."], "structure": {"cell": {"a": 10.53}, "sites": [["Cs", "8c", 0.25, 0.25, 0.25], ["Li", "4a", 0, 0, 0], ["Fe", "4b", 0.5, 0.5, 0.5], ["C", "24e", 0.3189, 0, 0], ["N", "24e", 0.2084, 0, 0]], "relaxed_in": "r²SCAN", "before_relaxation": {"source": "a measured one from the Crystallography Open Database", "space_group": "Fm-3m", "cell": {"a": 10.571}, "sites": [["Cs", "8c", 0.25, 0.25, 0.25], ["Li", "4a", 0, 0, 0], ["Fe", "4b", 0.5, 0.5, 0.5], ["C", "24e", 0.3177, 0, 0], ["N", "24e", 0.2093, 0, 0]]}}, "notes_on_the_results": {"notes": ["The formation energy is relative to bcc Cs, bcc Li, ferromagnetic bcc Fe, graphite and N₂ molecules.", "Learned potentials relaxed some other structures of this formula and put them higher, and DFT didn't calculate them, so one may still be lower.", "The relaxed crystal is itself among the listed phases, one from the Materials Project, and the Materials Project or the COD lists a sample in its space group.", "The magnetic order is undecided, since the lowest states are too close to rank with confidence.", "The gap depends on the order: in r²SCAN and on the same k-points, another state, with opposed spins and no net moment, has a gap that is 0.13 eV wider.", "A distortion to a lower symmetry strains the crystal by up to 1.3% and shifts atoms by up to 0.03 Å, which is averaged out in the structure that is given.", "The band gap is indirect, from X to Γ. Both edges of the gap belong to the minority spin. The least direct gap within one spin lies at X.", "Without a U, the gap in r²SCAN of a compound with moments on an open d shell can be several times too narrow."]}, "run_times": {"relaxation_and_ground_state": ["r²SCAN single point, 7 runs (16 atoms, spin-polarised): from 14 s (3×3×3 k-mesh) to 22 s (6×6×6 k-mesh, light settings) on 4 vCPUs (AMD EPYC), summing to 2.1 min.", "r²SCAN single point (16 atoms, 7×7×7 k-mesh, spin-polarised): 16 s on 16 vCPUs (AMD EPYC).", "r²SCAN relaxation (16 atoms, 5×5×5 k-mesh, spin-polarised, 5 steps): 33 s on 16 vCPUs (AMD EPYC).", "r²SCAN single point, 5 runs (16 atoms): from 9 s (6×6×6 k-mesh, light settings) to 18 s (5×5×5 k-mesh, spin-polarised) on 4 vCPUs (AMD EPYC), summing to 71 s.", "r²SCAN single point, 7 runs (32 atoms, spin-polarised): from 10 s (64 k-points) to 14 s (64 k-points, light settings) on 16 vCPUs (AMD EPYC), summing to 85 s.", "r²SCAN relaxation, 3 runs (spin-polarised): from 11 s (16 atoms, 75 k-points, 6 steps) to 18 s (32 atoms, 32 k-points, 6 steps) on 16 vCPUs (AMD EPYC), summing to 40 s.", "r²SCAN single point with band energies, 2 runs (16 atoms, 5×5×5 k-mesh, spin-polarised): 11 s (bands at 22 k-points) and 15 s (bands at 62 k-points) on 16 vCPUs (AMD EPYC).", "Together these used 67 vCPU-minutes."]}}